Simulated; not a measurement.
{"material": "amorphous SiO₂/largely crystalline HfO₂ with an oxide layer of 50% Ba and 50% Tl, at 10.9×10¹⁴ cations/cm²", "family": "thinner and thicker dipole layers between amorphous silica and largely crystalline hafnia", "design": {"dopant": "Tl", "codopant": "Ba", "share": 50, "cations": 12}, "added_cations_1e14_per_cm2": {"Ba": 5.44, "Tl": 5.44}, "method": "Learned potentials made this structure. NEP89 quenched the two films, and PET-MAD relaxed them, and then, with every mass set to 25 u, melted the middle of the stack at 5000 K, held it at 3200 K for 4.5 ps, cooled it to 1400 K in 9 ps and then to 100 K, and relaxed it. r²SCAN at 500 eV (PAW, Γ point, dipole correction) then relaxed it for up to 12 steps, towards 0.12 eV/Å. Atoms tagged 0 stayed where the potentials put them, and those tagged 2 moved as one body. The undoped stacks' and crystalline oxides' values were calculated beforehand in the DFT code, with the same PAW files. A threshold shift is the vacuum step of a blank, which is the same stack with a layer of HfO₂, less this stack's. The blank's layer has as many cations as this one. What HSE06 adds to the blank is taken from a blank with eight. No cell was tested for whether bonds still join the silica to the hafnia.", "check_against_measurements": "At this dose the method failed its check. With La, Al and Y, mean shifts from the blank were 0.37 V off, where predicting no shift gives 0.29, though the three came out in the measured order. From the stack with no layer, which wasn't the check's zero, they were 0.20 V off. The measured values were interpolated or scaled from other doses, and the other elements and quantities are unchecked at this one. No measured shift was compared for Ba. No measured shift was compared for Tl.", "limits": "There is no silicon channel, gate metal or fixed charge, and the layer was put at the interface by hand. The potentials have no explicit long-range electrostatics. PET-MAD's energies favour large dipoles more than r²SCAN's do, so it probably exaggerates differences between layers. The slab's free faces can set its gap. The melt's height is fixed by an assumed volume for each oxide, which the added thickness mostly repeats.", "note": "This is one small glass. Its step scatters from glass to glass by 0.6 to 1.2 V, depending on the layer, so only the mean of many is a prediction. A state's shares are as the DFT code divides it among the atoms, and another division would give other shares.", "zero_of_the_shifts": "The blank only adds HfO₂ to HfO₂, which should shift nothing, yet its vacuum step lies 0.41 ± 0.05 V from that of the stack with no layer, for an unknown cause. So the zero of these shifts is unsure by about that much, and those from the blank were mostly more negative than the measured ones.", "threshold_shift_of_all_cells_V": {"mean": -1.543, "standard_error": 0.081, "cells": 124, "mean_from_the_stack_with_no_layer": -1.138}, "r2SCAN": {"vacuum_step_hafnia_less_silica_eV": 1.234, "slab_gap_eV": 1.821, "highest_filled_state_shares": {"Si": 0.0, "O": 0.63, "Hf": 0.07, "Tl": 0.29, "Ba": 0.01}, "lowest_empty_state_shares": {"Si": 0.01, "O": 0.24, "Hf": 0.01, "Tl": 0.7, "Ba": 0.04}, "threshold_shift_V": -2.739, "largest_force_left_eV_per_angstrom": 0.582, "dopants": {"Ba": {"effective_coordination_number": 4.43, "oxygen_bond_angstrom": 2.607, "share_of_its_oxygens_on_Si": 0.61, "share_of_its_oxygens_on_Hf": 0.43}, "Tl": {"effective_coordination_number": 2.89, "oxygen_bond_angstrom": 2.477, "share_of_its_oxygens_on_Si": 0.44, "share_of_its_oxygens_on_Hf": 0.61}}, "Si_O_Si_bridges": 42, "oxygens_on_one_Si": 12, "O_O_bonds": 0}, "structure_from_the_learned_potentials": {"cell_angstrom": [10.5, 10.5, 31.0], "elements": "Si O Si O O O O O O Si O O Si O O O Si O O O Si O O O Si O O O O O Si O Si Si Si Si Si Si O O O O O Si Si O O O Si O O Si O Si Si O O Si O Si O O O O Si O O O O O Si O O Hf O O O O O O O O Hf Hf O Hf O O Hf O O O O O O O O O Hf Hf Hf Hf Hf Hf Hf O Hf O O O O O Hf Hf Hf Hf O O O Hf O O O Hf O O O Hf O O O O O Hf Hf O O O O Hf O Hf O O O Tl O O O O Ba Tl Ba Tl O Ba O Tl Tl Tl Ba Ba Ba O O", "tags": "001010011000010001111111000001010000111000110110110101100110010001101110211221221112112121212112221212111221111211212211222211222212122112121221111111111111111111111", "positions_angstrom": [[4.132, 8.754, 5.977], [2.688, 8.373, 5.276], [8.853, 7.932, 11.506], [7.721, 10.191, 6.338], [7.195, 0.113, 12.18], [3.812, 10.216, 6.585], [1.936, 1.716, 6.096], [5.747, 2.114, 13.123], [0.856, 9.022, 18.524], [5.612, 3.394, 6.689], [0.353, 2.418, 8.185], [10.269, 0.332, 6.692], [8.254, 7.881, 8.513], [9.524, 2.236, 10.329], [8.756, 3.938, 7.948], [3.432, 5.638, 8.396], [9.342, 2.672, 8.779], [2.008, 2.175, 10.854], [1.661, 4.868, 11.736], [4.28, 2.89, 10.281], [1.437, 10.247, 17.542], [6.298, 4.65, 10.577], [3.849, 3.212, 15.707], [1.194, 6.405, 9.842], [0.407, 1.832, 6.647], [3.043, 1.366, 8.365], [9.001, 9.326, 8.496], [4.945, 4.82, 6.266], [0.233, 7.231, 5.597], [10.068, 6.837, 11.933], [9.237, 6.753, 6.035], [3.448, 7.911, 9.906], [8.638, 3.799, 6.321], [2.546, 6.866, 9.02], [3.883, 5.871, 6.84], [1.753, 7.31, 6.123], [0.402, 5.715, 11.091], [3.363, 4.234, 14.54], [2.518, 8.977, 12.11], [9.83, 2.774, 5.82], [2.514, 5.866, 5.945], [5.71, 3.415, 8.293], [0.276, 2.855, 12.612], [1.793, 3.262, 12.11], [7.04, 8.724, 6.119], [1.41, 1.235, 18.387], [9.58, 9.319, 11.491], [8.46, 1.379, 8.301], [5.828, 3.318, 9.903], [8.18, 2.722, 12.509], [4.424, 7.41, 6.865], [6.459, 9.246, 12.707], [5.634, 8.903, 5.315], [3.698, 9.128, 11.083], [9.483, 3.149, 11.66], [9.16, 6.843, 7.658], [8.917, 5.226, 5.608], [3.321, 1.667, 9.955], [8.206, 7.435, 10.054], [3.354, 1.25, 6.797], [6.888, 8.104, 7.641], [5.234, 8.866, 11.591], [7.098, 3.296, 6.024], [4.581, 2.198, 6.285], [8.854, 0.055, 7.451], [9.714, 4.598, 10.927], [6.66, 2.025, 10.48], [1.863, 7.658, 7.742], [4.588, 5.174, 14.054], [3.665, 0.149, 10.442], [6.858, 1.708, 12.077], [8.114, 7.74, 5.373], [9.087, 1.562, 25.67], [6.608, 1.457, 20.309], [6.719, 1.557, 18.03], [6.278, 1.56, 25.72], [9.088, 5.064, 25.668], [5.226, 1.541, 21.852], [1.348, 3.311, 23.909], [3.844, 8.561, 25.671], [2.786, 6.898, 19.882], [5.322, 5.117, 21.74], [6.527, 8.625, 19.946], [10.382, 10.309, 25.297], [8.398, 5.022, 21.886], [4.214, 3.376, 21.587], [3.838, 1.567, 25.666], [2.769, 5.084, 21.945], [7.716, 1.562, 24.198], [5.584, 3.184, 19.968], [3.88, 6.81, 23.712], [5.863, 9.305, 14.164], [9.094, 8.563, 25.671], [0.301, 6.523, 20.481], [2.718, 1.677, 22.059], [3.836, 5.064, 25.672], [6.277, 5.06, 25.722], [3.873, 3.318, 23.712], [9.269, 3.162, 21.604], [5.132, 6.811, 25.297], [4.143, 6.807, 21.546], [2.467, 5.062, 24.196], [1.567, 1.728, 20.379], [9.148, 6.947, 21.56], [1.676, 5.071, 19.968], [6.598, 3.312, 23.908], [10.385, 6.811, 25.293], [10.376, 1.257, 21.338], [7.907, 1.571, 22.042], [6.3, 8.688, 17.996], [2.92, 3.27, 19.914], [9.124, 3.31, 23.714], [7.91, 3.08, 17.882], [1.496, 8.434, 20.368], [7.715, 5.062, 24.197], [4.063, 10.311, 21.606], [9.127, 10.31, 23.713], [1.029, 5.062, 25.719], [8.015, 7.068, 19.911], [9.066, 10.257, 21.648], [1.028, 1.56, 25.724], [6.285, 8.563, 25.723], [6.602, 10.31, 23.905], [5.128, 3.312, 25.295], [7.896, 8.543, 22.076], [0.481, 3.61, 20.742], [6.603, 6.813, 23.911], [5.135, 10.31, 25.296], [1.352, 10.312, 23.909], [3.878, 10.308, 23.714], [5.297, 6.918, 19.764], [9.128, 6.813, 23.711], [8.855, 3.013, 16.21], [2.471, 8.562, 24.197], [2.464, 1.562, 24.198], [8.342, 2.909, 19.839], [10.383, 8.765, 21.496], [1.354, 6.813, 23.903], [0.538, 0.053, 16.251], [10.378, 3.31, 25.297], [2.988, 9.88, 17.208], [7.72, 8.562, 24.198], [1.035, 8.56, 25.72], [2.709, 8.454, 22.063], [7.905, 10.275, 20.027], [1.474, 7.366, 14.289], [7.524, 7.961, 12.487], [6.857, 4.696, 17.686], [1.087, 4.987, 18.135], [2.041, 5.082, 14.914], [4.16, 1.701, 17.813], [6.62, 5.193, 19.885], [0.69, 10.219, 10.116], [3.906, 0.434, 14.158], [2.885, 3.176, 13.26], [6.62, 3.777, 14.803], [2.452, 10.306, 20.331], [7.54, 9.949, 16.54], [9.824, 6.807, 17.75], [9.914, 0.109, 14.224], [0.887, 3.13, 16.345], [4.955, 6.142, 11.794], [4.172, 7.561, 17.447], [5.272, 10.463, 19.891], [5.21, 8.602, 21.631]]}, "structure_after_r2SCAN": {"cell_angstrom": [10.5, 10.5, 31.0], "elements": "Si O Si O O O O O O Si O O Si O O O Si O O O Si O O O Si O O O O O Si O Si Si Si Si Si Si O O O O O Si Si O O O Si O O Si O Si Si O O Si O Si O O O O Si O O O O O Si O O Hf O O O O O O O O Hf Hf O Hf O O Hf O O O O O O O O O Hf Hf Hf Hf Hf Hf Hf O Hf O O O O O Hf Hf Hf Hf O O O Hf O O O Hf O O O Hf O O O O O Hf Hf O O O O Hf O Hf O O O Tl O O O O Ba Tl Ba Tl O Ba O Tl Tl Tl Ba Ba Ba O O", "tags": "001010011000010001111111000001010000111000110110110101100110010001101110211221221112112121212112221212111221111211212211222211222212122112121221111111111111111111111", "positions_angstrom": [[4.132, 8.754, 5.977], [2.688, 8.373, 5.276], [8.788, 7.943, 11.496], [7.721, 10.191, 6.338], [7.061, 0.089, 12.23], [3.812, 10.216, 6.585], [1.936, 1.716, 6.096], [5.731, 2.19, 13.148], [1.582, 9.13, 18.675], [5.612, 3.394, 6.689], [0.353, 2.418, 8.185], [10.269, 0.332, 6.692], [8.254, 7.881, 8.513], [9.511, 2.271, 10.315], [8.756, 3.938, 7.948], [3.432, 5.638, 8.396], [9.342, 2.672, 8.779], [1.99, 2.155, 10.788], [1.64, 4.835, 11.766], [4.261, 2.913, 10.258], [1.998, 10.451, 17.753], [6.273, 4.652, 10.592], [3.795, 2.892, 15.619], [1.212, 6.374, 9.858], [0.407, 1.832, 6.647], [3.043, 1.366, 8.365], [9.001, 9.326, 8.496], [4.945, 4.82, 6.266], [0.233, 7.231, 5.597], [10.054, 6.901, 11.892], [9.237, 6.753, 6.035], [3.469, 7.906, 9.871], [8.638, 3.799, 6.321], [2.546, 6.866, 9.02], [3.883, 5.871, 6.84], [1.753, 7.31, 6.123], [0.398, 5.729, 11.136], [3.327, 3.932, 14.495], [2.38, 9.087, 11.931], [9.83, 2.774, 5.82], [2.514, 5.866, 5.945], [5.71, 3.415, 8.293], [0.281, 2.757, 12.572], [1.778, 3.207, 12.076], [7.04, 8.724, 6.119], [1.911, 1.369, 18.653], [9.405, 9.378, 11.416], [8.46, 1.379, 8.301], [5.818, 3.313, 9.921], [8.184, 2.651, 12.502], [4.424, 7.41, 6.865], [6.38, 9.198, 12.762], [5.634, 8.903, 5.315], [3.682, 9.146, 11.054], [9.474, 3.125, 11.682], [9.16, 6.843, 7.658], [8.917, 5.226, 5.608], [3.334, 1.662, 9.954], [8.177, 7.408, 10.034], [3.354, 1.25, 6.797], [6.888, 8.104, 7.641], [5.162, 8.803, 11.637], [7.098, 3.296, 6.024], [4.581, 2.198, 6.285], [8.854, 0.055, 7.451], [9.697, 4.612, 11.027], [6.628, 2.013, 10.5], [1.863, 7.658, 7.742], [4.428, 5.045, 14.081], [3.778, 0.164, 10.397], [6.807, 1.696, 12.118], [8.114, 7.74, 5.373], [9.624, 1.721, 25.884], [7.105, 1.584, 20.515], [7.154, 1.502, 18.258], [6.815, 1.719, 25.934], [9.625, 5.224, 25.881], [5.76, 1.67, 22.107], [1.885, 3.47, 24.122], [4.38, 8.72, 25.885], [3.349, 7.053, 20.12], [5.823, 5.24, 21.947], [7.092, 8.805, 20.23], [10.919, 10.468, 25.51], [8.986, 5.215, 22.094], [4.779, 3.529, 21.768], [4.375, 1.726, 25.88], [3.259, 5.241, 22.162], [8.253, 1.721, 24.411], [6.003, 3.192, 20.095], [4.416, 6.969, 23.925], [5.794, 9.156, 14.212], [9.631, 8.722, 25.884], [0.852, 6.697, 20.662], [3.234, 1.827, 22.286], [4.372, 5.224, 25.885], [6.814, 5.219, 25.935], [4.41, 3.477, 23.925], [9.707, 3.332, 21.693], [5.669, 6.97, 25.511], [4.718, 6.93, 21.777], [3.004, 5.222, 24.409], [2.082, 1.9, 20.637], [9.705, 7.13, 21.746], [2.222, 5.23, 20.164], [7.135, 3.471, 24.121], [10.922, 6.97, 25.506], [10.892, 1.455, 21.587], [8.42, 1.725, 22.268], [6.892, 8.8, 18.238], [3.406, 3.435, 20.146], [9.661, 3.469, 23.927], [7.916, 3.292, 18.021], [2.059, 8.58, 20.61], [8.252, 5.221, 24.41], [4.603, 10.447, 21.832], [9.664, 10.469, 23.927], [1.566, 5.221, 25.932], [8.739, 7.492, 20.074], [9.607, 10.436, 21.863], [1.565, 1.719, 25.938], [6.822, 8.722, 25.936], [7.139, 10.47, 24.118], [5.665, 3.471, 25.508], [8.432, 8.717, 22.311], [0.924, 3.77, 20.797], [7.14, 6.972, 24.124], [5.672, 10.469, 25.509], [1.888, 10.471, 24.122], [4.415, 10.467, 23.928], [5.85, 7.165, 20.026], [9.665, 6.972, 23.924], [9.024, 3.385, 16.469], [3.008, 8.722, 24.411], [3.001, 1.721, 24.411], [8.753, 2.974, 19.983], [10.935, 8.954, 21.696], [1.891, 6.972, 24.116], [0.971, 0.261, 16.543], [10.915, 3.469, 25.511], [3.529, 10.242, 17.242], [8.257, 8.721, 24.412], [1.572, 8.719, 25.934], [3.233, 8.609, 22.29], [8.467, 10.442, 20.248], [1.892, 6.867, 14.808], [7.472, 7.933, 12.48], [6.338, 4.059, 17.22], [1.794, 5.218, 18.282], [1.906, 4.634, 14.879], [4.605, 2.185, 17.99], [7.272, 5.483, 19.728], [0.692, 10.212, 10.283], [3.797, 0.36, 14.484], [2.931, 3.008, 13.125], [6.734, 3.873, 14.818], [2.986, 10.46, 20.559], [7.981, 10.214, 16.891], [10.413, 7.108, 18.049], [10.492, -0.585, 14.658], [1.009, 3.154, 16.805], [4.879, 6.09, 11.888], [4.63, 7.927, 17.792], [5.791, 10.529, 20.142], [5.756, 8.749, 21.958]]}, "run_times": ["melt and quench of 2 cells with the learned potential PET-MAD, 64 runs (165 atoms): 3,746 to 5,618 s each on 4 vCPUs (AMD EPYC).", "r²SCAN relaxation, 124 runs (165 atoms): 135 to 843 s each on 16 vCPUs (AMD EPYC, Intel Xeon).", "HSE06 single point, 4 runs (165 atoms): 507 to 550 s each on 16 vCPUs (AMD EPYC)."]}